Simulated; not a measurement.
{"formula": "K3Nb2AsSe11", "space_group": "Cc", "property": "relaxed structure and ground state", "method": {"name": "PBE", "program": "VASP 6.6.1", "in_general": "The crystal is relaxed with density functional theory in VASP, a plane-wave PAW code, using PBE, a GGA functional, with spin. DFT starts from a learned potential's guess (PET-MAD or PET-OMat) where that lies near the starting structure, and from the starting structure too where the guess goes far. A few collinear magnetic orders are tried wherever a moment survives, and the relaxation keeps the starting symmetry unless such an order lowers it. All this is at 0 K, for perfectly ordered crystals, without zero-point energy, spin–orbit coupling, a Hubbard U or long-range dispersion forces. VASP gives the energies, forces and stresses, and our own optimiser moves the atoms and the cell, with the stress corrected for the finite cutoff."}, "structure": {"cell": {"a": 15.226, "b": 13.482, "c": 10.042, "beta": 98.87}, "sites": [["K", "4a", 0, 0.0706, 0], ["K", "4a", 0.1191, 0.4154, 0.7582], ["K", "4a", 0.2461, 0.0709, 0.6553], ["Nb", "4a", 0.2013, 0.2268, 0.2694], ["Nb", "4a", 0.3867, 0.2977, 0.0856], ["As", "4a", 0.4654, 0.1608, 0.8144], ["Se", "4a", 0.0373, 0.1675, 0.6705], ["Se", "4a", 0.0925, 0.3061, 0.0741], ["Se", "4a", 0.1183, 0.3454, 0.4238], ["Se", "4a", 0.1318, 0.0784, 0.3278], ["Se", "4a", 0.2113, 0.2043, 0.0111], ["Se", "4a", 0.3006, 0.4623, 0.025], ["Se", "4a", 0.3064, 0.4026, 0.2497], ["Se", "4a", 0.3276, 0.2509, 0.4782], ["Se", "4a", 0.3696, 0.1638, 0.2886], ["Se", "4a", 0.4001, 0.3222, 0.8282], ["Se", "4a", 0.3948, 0.1052, 0.0088]], "relaxed_in": "PBE", "starting_structure": "a measured one from the Crystallography Open Database", "before_relaxation": {"space_group": "Cc", "cell": {"a": 14.944, "b": 12.916, "c": 9.945, "beta": 100.48}, "sites": [["K", "4a", 0, 0.0692, 0], ["K", "4a", 0.1208, 0.4221, 0.7505], ["K", "4a", 0.2489, 0.078, 0.6702], ["Nb", "4a", 0.2021, 0.2239, 0.2709], ["Nb", "4a", 0.3884, 0.2899, 0.0876], ["As", "4a", 0.4673, 0.15, 0.8173], ["Se", "4a", 0.0402, 0.171, 0.6713], ["Se", "4a", 0.091, 0.3084, 0.0701], ["Se", "4a", 0.1225, 0.3463, 0.427], ["Se", "4a", 0.1291, 0.0753, 0.3299], ["Se", "4a", 0.2063, 0.2005, 0.0109], ["Se", "4a", 0.3021, 0.4624, 0.0239], ["Se", "4a", 0.3104, 0.4042, 0.2477], ["Se", "4a", 0.3349, 0.2446, 0.4818], ["Se", "4a", 0.3718, 0.1534, 0.2936], ["Se", "4a", 0.3966, 0.3143, 0.8261], ["Se", "4a", 0.4023, 0.0913, 0.0114]]}}, "values": {"volume_Å3_per_atom": 29.95, "density_g_per_cm3": 4.07, "formation_energy_eV_per_atom": -0.738, "band_gap_eV": 1.16, "least_direct_gap_eV": 1.23, "magnetic_order": "none"}, "measured": ["Measured at an unlisted temperature: a = 14.944 Å, b = 12.916 Å, c = 9.945 Å and β = 100.48° (Do and Kanatzidis, Journal of Alloys and Compounds 381, 41, 2004; COD 1536467). The relaxed volume is 7.9% larger. In the measured cell, the relaxed fractional coordinates put every atom within 0.20 Å of its measured place. One K atom's nearest As in the measured crystal lies at 3.86 Å, and in the relaxed one those two lie 4.14 Å apart. Either the calculation or the measurement may be at fault, since published coordinates are often much less sure than the cell."], "notes_on_the_results": {"notes": ["Relaxed K₃Nb₂AsSe₁₁: space group Cc, 34 atoms in the primitive cell, 29.95 Å³ per atom, 4.07 g/cm³", "Neighbours: K1 has 11 Se at 3.41 to 4.10 Å [1 more Se at 4.47 Å]. K2 has 11 Se at 3.49 to 4.22 Å [1 more Se at 4.41 Å]. K3 has 9 Se at 3.32 to 4.11 Å and 1 As at 3.68 Å [1 more Se at 4.33 Å]. Nb1 and Nb2 have 7 Se at 2.37 to 2.94 Å [distorted NbSe₇ pentagonal bipyramid]. As has 3 Se (1 at 2.40, 1 at 2.42 and 1 at 2.49 Å) and 1 K at 3.68 Å. Se1 and Se4 have 1 Nb at 2.37 to 2.38 Å and 4 K at 3.32 to 3.68 Å. Se2 has 1 Se at 2.43 Å, 1 Nb at 2.59 Å (Se–Se–Nb 63°) and 3 K (1 at 3.51, 1 at 3.58 and 1 at 4.18 Å). Se3 has 1 As at 2.42 Å, 1 Nb at 2.68 Å (As–Se–Nb 103°) and 2 K at 3.49 and 3.63 Å. Se5 has 1 Se at 2.43 Å, 2 Nb at 2.64 and 2.94 Å and 4 K at 3.67 to 4.11 Å. Se6 and Se8 have 1 Se at 2.38 to 2.41 Å, 1 Nb at 2.60 to 2.64 Å (Se–Se–Nb 63 to 64°) and 2 K at 3.36 to 3.60 Å. Se7 and Se9 have 1 Se at 2.38 to 2.41 Å, 2 Nb at 2.61 to 2.88 Å and 2 K at 3.59 to 4.00 Å. Se10 has 1 As at 2.40 Å, 1 Nb at 2.64 Å (As–Se–Nb 92°) and 2 K at 3.96 and 4.10 Å. Se11 has 1 As at 2.49 Å, 1 Nb at 2.72 Å (As–Se–Nb 89°) and 3 K (1 at 3.73, 1 at 3.92 and 1 at 3.93 Å). The shortest Nb–Nb distance is 3.73 Å.", "Formation energy: −0.738 eV per atom, from bcc K (space group Im-3m), bcc Nb (space group Im-3m), grey As (space group R-3m) and trigonal Se (space group P3_121).", "Magnetism: no moments survive from a start with parallel spins.", "Band gap (PBE): 1.16 eV, indirect, from a point near k = (0, 0.6, 0) to a point near k = (0.86, 0, −0.52). The least direct gap is 1.23 eV, at a point near k = (0.74, 0, 0.42). Here k is in the reciprocal axes of the conventional cell."]}, "run_times": {"this_calculation": ["The learned potential PET-MAD, first guess at the structure, which DFT may not use (34 atoms): 11 s on 4 vCPUs (AMD EPYC).", "VASP, PBE single point, 2 runs (34 atoms): 3.6 min (9 k-points, spin-polarised, light settings) and 4.2 min (24 k-points) on 32 vCPUs (AMD EPYC).", "The learned potential PET-OMat, finite-difference Hessian to precondition DFT's relaxation (34 atoms): 16 s on 4 vCPUs (AMD EPYC).", "VASP, PBE relaxation (34 atoms, 9 k-points, 5 steps): 6.0 min on 32 vCPUs (AMD EPYC).", "VASP, PBE single point with band energies (34 atoms, 12 k-points, bands at 110 k-points): 20 min on 32 vCPUs (AMD EPYC).", "Together these used 18 vCPU-hours."]}}